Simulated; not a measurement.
{"formula": "Co5PtS8", "space_group": "F-43m", "property": "relaxed structure and formation energy", "method": {"name": "r²SCAN", "program": "dft", "known_error": "On magnetic metals in our tests, it missed measured formation enthalpies by 0.08 eV per atom and volumes by 2% on average. Its competing phases and elements may have used one too. Put on one zero, their energies agreed within 0.13 meV per atom in nine of ten, but about one magnetic run in fifty ended in another state."}, "notes": ["A learned potential took the relaxation's first steps, and DFT finished it. No distortion of lower symmetry was looked for, except any that an order of spins or orbitals brings, so the crystal may be unstable against one.", "The values with spin–orbit coupling rest on a further run, with no atom moved and the spins started along c. All the others leave it out.", "The hull is built from a list of measured and predicted phases of these elements, in the same method. Most of those were relaxed by a learned potential and then loosely by DFT, which in a few left the potential's cell as it was.", "In our tests the cohesive energies of 22 transition metals missed by 0.4 eV per atom on average, and a compound carries its elements' errors in proportion.", "The states at the Fermi level are averaged over about 0.1 eV.", "A label such as Co1 counts that element's sites, in the structure's order.", "The formation energy is relative to ferromagnetic fcc Co (lower in r²SCAN than its usual form), fcc Pt and orthorhombic S₈.", "Our list of phases has no other structure of this formula, so none was compared.", "Without a U, r²SCAN can turn an insulating sulfide or selenide with moments into a metal, as r²SCAN did GaV₄S₈ in our tests, though most such metals had no gap in HSE06 either.", "r²SCAN can give a metal moments that are too large, or that the real one lacks, and can choose the wrong order."], "values": {"formation_energy_eV_per_atom": -0.484, "energy_above_hull_meV_per_atom": 51, "cohesive_energy_eV_per_atom": 4.27, "band_gap_eV": 0.0, "states_at_fermi_level_per_eV_per_atom": 0.36, "unenhanced_sommerfeld_coefficient_mJ_per_K2_per_mol_of_atoms": 0.84, "density_g_per_cm3": 5.84, "volume_Å3_per_atom": 15.15, "magnetic_order": "ferromagnetic", "kind_of_order_is_decided_in_this_method": true, "net_moment_μB_per_formula_unit": 1.04, "formation_energy_with_spin_orbit_eV_per_atom": -0.482, "band_gap_with_spin_orbit_eV": 0.0, "states_at_fermi_level_with_spin_orbit_per_eV_per_atom": 0.37, "dimensions_of_bonding": 3, "is_polar": false, "nearest_neighbours_Å": {"Co–S": 2.23, "Pt–S": 2.29}, "neighbours": {"Co1": "4 S at 2.23 Å [CoS₄ tetrahedron]", "Co2": "6 S (3 at 2.24 and 3 at 2.27 Å) [CoS₆ octahedron, angles 83 to 96°]", "Pt": "4 S at 2.29 Å [PtS₄ tetrahedron]", "S1": "3 Co at 2.24 Å and 1 Pt at 2.29 Å", "S2": "4 Co (1 at 2.23 and 3 at 2.27 Å)"}, "shortest_distances_of_other_pairs_Å": {"Co–Co": 3.35, "Co–Pt": 3.92}, "lowest_mixture_of_other_formulas": [{"formula": "Co3S4", "space_group": "Fd-3m", "share_of_atoms": 0.833, "formation_energy_eV_per_atom": -0.541, "structure_is_from": "the Materials Project"}, {"formula": "PtS", "space_group": "P4_2/mmc", "share_of_atoms": 0.095, "formation_energy_eV_per_atom": -0.546, "structure_is_from": "the Materials Project"}, {"formula": "PtS2", "space_group": "P-3m1", "share_of_atoms": 0.071, "formation_energy_eV_per_atom": -0.45, "structure_is_from": "the Materials Project"}], "energy_above_that_mixture_meV_per_atom": 51}, "structure": {"cell": {"a": 9.466}, "sites": [["Co", "4a", 0, 0, 0], ["Co", "16e", 0.625, 0.625, 0.625], ["Pt", "4c", 0.25, 0.25, 0.25], ["S", "16e", 0.3897, 0.3897, 0.3897], ["S", "16e", 0.8641, 0.8641, 0.8641]], "relaxed_in": "r²SCAN", "before_relaxation": {"source": "a guess, made by putting other elements into another crystal's structure, and relaxing or resizing it with learned potentials", "space_group": "F-43m", "cell": {"a": 9.447}, "sites": [["Co", "4a", 0, 0, 0], ["Co", "16e", 0.6243, 0.6243, 0.6243], ["Pt", "4c", 0.25, 0.25, 0.25], ["S", "16e", 0.3896, 0.3896, 0.3896], ["S", "16e", 0.8633, 0.8633, 0.8633]]}}, "notes_on_the_results": {"notes": ["Through its 4 S, Co1 shares corners with 12 Co (Co–S–Co 122°). Through its 6 S, Co2 shares edges with 6 Co, and corners with 3 Co (Co–S–Co 122°) and 3 Pt. Through its 4 S, Pt shares corners with 12 Co.", "The relaxed crystal is itself among the listed phases, one built by analogy with a form of NiCo₅S₈."]}, "run_times": {"relaxation_and_ground_state": ["The learned potential PET-OMat, first guess at the structure, which DFT may not use (14 atoms): 11 s on 4 vCPUs (Intel Xeon).", "r²SCAN single point, 13 runs (14 atoms): from 9 s (6×6×6 k-mesh, light settings) to 28 s (432 k-points, spin-polarised) on 4 vCPUs (AMD EPYC), summing to 4.0 min.", "r²SCAN single point, 17 runs (spin-polarised): from 11 s (14 atoms, 8×8×8 k-mesh, light settings) to 2.3 min (56 atoms, 128 k-points) on 16 vCPUs (AMD EPYC), summing to 11 min.", "r²SCAN relaxation, 2 runs (spin-polarised): 17 s (14 atoms, 6×6×6 k-mesh, 5 steps) and 1.7 min (28 atoms, 256 k-points, 4 steps) on 16 vCPUs (AMD EPYC).", "r²SCAN single point (14 atoms, 6×6×6 k-mesh, spin-polarised, light settings): 2.1 min on 4 vCPUs (AMD EPYC).", "r²SCAN single point with band energies, 2 runs (14 atoms, 8×8×8 k-mesh, spin-polarised): 17 s (bands at 45 k-points) and 18 s (bands at 12 k-points) on 16 vCPUs (AMD EPYC).", "r²SCAN single point with density of states (14 atoms, 5×5×5 k-mesh, 10×10×10 k-mesh for the density of states, spin-polarised): 15 s on 16 vCPUs (AMD EPYC).", "r²SCAN+SOC single point with density of states (14 atoms, 5×5×5 k-mesh, 10×10×10 k-mesh for the density of states): 3.5 min on 16 vCPUs (AMD EPYC).", "Together these used 5.0 vCPU-hours."]}}